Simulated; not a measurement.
{"material": "Pm-3m MgPd(100) on Pnnm Pd₂B(010)", "family": "joints between two conductors", "design": {"substrate": "Pd2B", "film": "MgPd", "fit": 1}, "method": "One abrupt interface between two stoichiometric slabs in vacuum, at 0 K, with the film strained to the substrate. Indices are on the axes of each space group's standard setting. Each crystal was relaxed beforehand in r²SCAN+rVV10 in VASP. The learned potential PET-MAD ranked its faces and endings, and with D3 chose the arrangement, and but for magnetic metals and some other magnets set the film's thinning and inner displacements and each slab's far face, which DFT holds as they are. r²SCAN+rVV10 in our DFT code (PAW, 480 eV, dipole correction) relaxed up to 6 Å on each side of the interface, and the same atoms of each slab alone, for up to three pairs of endings. The values are those of the pair with the highest work of separation less the cost of its two cuts, which is the potential's less what the bare slabs gain in DFT.", "check_against_measurements": {"summary": "The works were compared with published values for 30 pairs. The 6 pairs of solid elements, whose values rest on estimated surface energies, were 0.27 J/m² off (root mean square), but the 24 of a metal on a carbide, nitride or boride, mostly measured as liquid drops and then raised by 28% (the median by which the solid metals' calculated surface energies exceed their liquids' measured surface tensions), were 1.3 J/m² too high on average, and their differences hardly beat predicting none (1.15 against 1.26 J/m²). The work functions of 41 faces, nearly all of elements, were 0.31 eV off, and 0.11 eV too low on average. Works between other compounds, and the distance, are unchecked. About a fifth of the library was added after this comparison: most of its magnets, ordered alloys and semimetals, every crystal of over 24 atoms, and those with Pr, Nd or a noble gas.", "properties": {"work of separation": {"bar": "missed, with an error in a change of 1.18 J/m², against a bar of 0.45 and 1.44 for predicting no change", "least_change_taken_as_resolved": "1.45 J/m²"}, "contact potential": {"bar": "missed, with an error in a change of 0.41 eV, against a bar of 0.30 and 0.82 for predicting no change", "least_change_taken_as_resolved": "0.45 eV"}}}, "warnings": ["Nothing tests how far the two crystals would react in time, or whether this interface could be grown. Other faces, endings or oxygen contents can give very different values."], "substrate": {"formula": "Pd2B", "space_group": "Pnnm", "lattice_lengths_A": [4.702, 5.133, 3.137], "face": "(010)", "cells_in_the_ending": 1, "outer_planes_before_relaxing": "Pd, B at 0.8 Å, Pd at 1.6 Å, Pd at 2.6 Å", "on_the_relaxed_bare_face": "each element's outermost atom lies at a depth of 0.0 Å for Pd and 0.6 Å for B", "bare_work_function_eV": 4.59}, "film": {"formula": "MgPd", "space_group": "Pm-3m", "lattice_lengths_A": [3.142, 3.142, 3.142], "face": "(100)", "cells_in_the_ending": 1, "outer_planes_before_relaxing": "Pd, Mg at 1.6 Å", "on_the_relaxed_bare_face": "each element's outermost atom lies at a depth of 0.0 Å for Pd and 1.4 Å for Mg", "note": "The lattice lengths are the unstrained crystal's, and the bare levels the strained film's.", "bare_work_function_eV": 4.59}, "fit": "3 cells of MgPd(100) on 2 of Pd₂B(010), with [010] along [001], in 29.5 Å² and 54 atoms; the film is strained by −0.2% and −0.2% in the plane and +0.5% along its normal", "values": {"work_of_separation_J_per_m2": 3.31, "shortest_distance_across_A": 2.08, "contact_potential_eV": -0.0}, "standard_errors": {}, "definitions": {"work_of_separation_J_per_m2": "The energy to part the interface into two relaxed slabs, with the film still strained.", "shortest_distance_across_A": "The shortest distance between an atom of the substrate and one of the film.", "contact_potential_eV": "The film's work function less the substrate's, on the bare faces that join."}, "search": ["the learned potential PET-MAD, with D3's dispersion, relaxed 32 placings of 2 pairs of endings, and has a work of separation of 3.53 J/m² for this one", "Pd₂B ends, before relaxing and in one cell of its face, in Pd, B at 0.8 Å, Pd at 1.6 Å, Pd at 2.6 Å", "MgPd ends, before relaxing and in one cell of its face, in Pd, Mg at 1.6 Å"], "other_endings": ["in the same DFT with MgPd ending in Mg, Pd at 1.6 Å, which ranks 0.68 J/m² behind: contact potential −1.36 eV and work of separation 2.63 J/m², with a bare work function of 3.24 eV for MgPd and Mg–B nearest across (its joined cell's furthest atom, of Mg, moved 0.36 Å)"], "bonding": "shortest distance across 2.08 Å (Pd–B, the film's atom first); contacts within 1.17 times their covalent radii and 0.7 Å of both atoms' shortest: Pd–B 6.8 per nm² at 2.08–2.11 Å, Pd–Pd 13.6 per nm² at 2.65–2.78 Å, Mg–Pd 3.4 per nm² at 2.69 Å", "structure": {"cell_A": [[3.137, 0.0, 0.0], [0.0, 9.403, 0.0], [0.0, 0.0, 38.4]], "symbols": "Pd B Pd Pd B Pd Pd B Pd Pd B Pd Pd B Pd Pd B Pd Pd B Pd Pd B Pd Pd B Pd Pd B Pd Mg Pd Mg Pd Mg Pd Mg Pd Mg Pd Mg Pd Mg Pd Mg Pd Mg Pd Mg Pd Mg Pd Mg Pd", "substrate_atoms": 30, "positions_from_the_learned_potential_A": [[1.57, 3.56, 7.25], [3.14, 0.02, 7.87], [1.57, 1.19, 8.63], [3.14, 3.53, 9.69], [1.57, 2.34, 10.43], [3.13, 1.19, 11.24], [1.57, 3.54, 12.2], [0.0, 0.0, 13.0], [1.57, 1.17, 13.76], [3.14, 3.5, 14.74], [1.57, 2.33, 15.55], [0.0, 1.15, 16.26], [1.57, 3.61, 17.25], [0.0, 9.39, 18.22], [1.57, 1.29, 18.6], [1.57, 8.26, 7.25], [3.14, 4.72, 7.87], [1.57, 5.89, 8.63], [3.14, 8.23, 9.69], [1.57, 7.04, 10.43], [3.13, 5.9, 11.24], [1.57, 8.24, 12.2], [0.0, 4.7, 13.0], [1.57, 5.87, 13.76], [0.0, 8.21, 14.74], [1.57, 7.06, 15.55], [0.0, 5.89, 16.27], [1.57, 8.24, 17.31], [0.0, 4.73, 18.12], [1.57, 5.91, 18.77], [1.57, 8.94, 31.15], [0.01, 7.38, 29.68], [1.58, 8.94, 28.07], [0.01, 7.38, 26.51], [1.57, 8.9, 24.93], [0.01, 7.27, 23.31], [1.57, 8.86, 21.86], [0.0, 7.99, 19.8], [1.57, 5.81, 31.15], [0.01, 4.24, 29.68], [1.58, 5.81, 28.07], [0.01, 4.24, 26.51], [1.58, 5.82, 24.94], [0.01, 4.35, 23.35], [1.59, 5.81, 21.43], [0.01, 3.85, 20.0], [1.57, 2.68, 31.15], [0.01, 1.11, 29.68], [1.58, 2.67, 28.07], [0.01, 1.11, 26.51], [1.58, 2.71, 24.95], [0.01, 1.1, 23.5], [1.57, 2.77, 21.94], [0.0, 1.17, 20.72]], "relaxed_positions_A": [[1.57, 3.56, 7.25], [3.14, 0.02, 7.87], [1.57, 1.19, 8.63], [3.14, 3.53, 9.69], [1.57, 2.34, 10.43], [3.13, 1.19, 11.24], [1.57, 3.54, 12.2], [0.0, 0.0, 13.0], [1.57, 1.16, 13.77], [3.14, 3.5, 14.74], [1.57, 2.33, 15.54], [0.0, 1.15, 16.28], [1.57, 3.6, 17.24], [0.0, 9.4, 18.24], [1.57, 1.31, 18.6], [1.57, 8.26, 7.25], [3.14, 4.72, 7.87], [1.57, 5.89, 8.63], [3.14, 8.23, 9.69], [1.57, 7.04, 10.43], [3.13, 5.9, 11.24], [1.57, 8.24, 12.2], [0.0, 4.7, 13.0], [1.57, 5.86, 13.79], [0.0, 8.2, 14.75], [1.57, 7.06, 15.55], [0.0, 5.9, 16.31], [1.57, 8.25, 17.31], [0.0, 4.69, 18.13], [1.57, 5.88, 18.79], [1.57, 8.93, 31.3], [0.0, 7.36, 29.83], [1.57, 8.92, 28.21], [0.0, 7.36, 26.65], [1.57, 8.88, 25.02], [0.0, 7.25, 23.37], [1.57, 8.82, 21.88], [0.0, 7.96, 19.78], [1.57, 5.79, 31.3], [0.0, 4.22, 29.83], [1.57, 5.79, 28.21], [0.0, 4.22, 26.65], [1.57, 5.8, 25.03], [0.0, 4.34, 23.4], [1.57, 5.78, 21.48], [0.0, 3.85, 20.03], [1.57, 2.66, 31.3], [0.0, 1.09, 29.83], [1.57, 2.65, 28.21], [0.0, 1.09, 26.65], [1.57, 2.69, 25.03], [0.0, 1.07, 23.54], [1.57, 2.75, 21.97], [0.0, 1.14, 20.73]], "largest_force_eV_per_A": 0.011}, "run_times": ["structure search with the learned potential PET-MAD and D3 (54 atoms): 139 s on 16 vCPUs (AMD EPYC).", "r²SCAN+rVV10 relaxation of a slab in our DFT code, 5 runs (24 to 54 atoms): 62 to 148 s each on 16 vCPUs (Intel Xeon).", "r²SCAN+rVV10 single point of a slab in our DFT code, 5 runs (24 to 54 atoms): 35 to 187 s each on 16 vCPUs (Intel Xeon)."]}